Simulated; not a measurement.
{"formula": "Cs4VS4", "space_group": "P4_2/nmc", "property": "effective masses", "method": {"name": "r²SCAN+rVV10 without spin–orbit coupling or phonons, as the bare bands' conductivity masses, averaged over each edge's carriers at 300 K", "program": "The DFT code and BoltzTraP2 26.3.1"}, "notes": ["A carrier's mass is the harmonic mean over directions.", "The distance to the next band is the least at one k-point, among the states within 0.1 eV of the edge.", "A density-of-states mass is that of one band with both spins which would hold as many carriers.", "The moments are held in their order, which a real crystal may have lost at 300 K. Another order, even of nearly the same energy, can halve or double a heavy mass.", "The remaining notes are on the crystal's structure and ground state.", "Without a U, the gap in r²SCAN+rVV10 of a compound with moments on an open d shell can be several times too narrow.", "r²SCAN+rVV10 can choose the wrong magnetic order, or give one to a crystal that really has none."], "caution": "Some of these results are doubtful; see the notes after them.", "values": {"electron_mass_mₑ": 4.9, "electron_masses_by_direction_mₑ": {"in the ab plane": 4.0, "along c": 8.9}, "electron_density_of_states_mass_mₑ": 3.7, "effective_density_of_conduction_states_at_300_K_per_cm3": 1.8e+20, "conduction_bottom_at": "A", "distance_to_the_next_conduction_band_of_its_spin_eV": 0.0, "distance_to_the_conduction_bottom_of_the_other_spin_eV": 0.75, "hole_mass_mₑ": 4.7, "hole_masses_by_direction_mₑ": {"in the ab plane": 7.1, "along c": 2.8}, "hole_density_of_states_mass_mₑ": 2.5, "effective_density_of_valence_states_at_300_K_per_cm3": 9.9e+19, "valence_top_at": "Γ", "distance_to_the_next_valence_band_of_its_spin_eV": 0.0, "distance_to_the_valence_top_of_the_other_spin_eV": 1.56}, "structure": {"origin_choice": 2, "cell": {"a": 9.471, "c": 7.192}, "sites": [["Cs", "8g", 0.25, 0.0321, 0.606], ["V", "2a", 0.75, 0.25, 0.75], ["S", "8g", 0.25, 0.5524, 0.0823]], "relaxed_in": "r²SCAN+rVV10", "starting_structure": "a calculated one from the Alexandria database"}, "ground_state": {"method": "r²SCAN+rVV10", "program": "dft", "energy_above_hull_meV_per_atom": 0, "magnetic_order": "ferromagnetic", "kind_of_order_is_decided_in_this_method": false}, "notes_on_the_results": {"notes": ["Two bands of one spin meet at the conduction bottom, to within 5 meV.", "The gap of these bands, 0.31 eV, is well under HSE06's, 1.89, but HSE06 can overstate the gaps of such compounds, so either may be the nearer.", "The real crystal may be a metal, without these band edges.", "The remaining notes are on the crystal's structure and ground state.", "The magnetic order is undecided, since the lowest states are too close to rank with confidence. The spins lie 7.2 Å or more apart and hardly couple, so they would be paramagnetic at all but the lowest temperatures.", "The gap depends on the order: in r²SCAN+rVV10 and on the same k-points, another state, with opposed spins and no net moment, has a gap that is 0.16 eV wider."], "on_the_method": {"known_error": "We have no test on magnets or on bands as narrow as its electrons' and holes', whose masses depend strongly on the functional, and whose real carriers often hop as small polarons."}}, "run_times": {"this_property": ["r²SCAN+rVV10 single point with band energies, 5 runs (18 atoms, 64 k-points, spin-polarised): from 26 s (bands at 15 k-points) to 2.5 min (bands at 320 k-points) on 16 vCPUs (Intel Xeon), summing to 6.8 min.", "BoltzTraP2, band interpolation and Boltzmann transport (18 atoms, 4 bands, 111 irreducible k-points): 3 s on 4 vCPUs (Intel Xeon).", "Together these used 1.8 vCPU-hours."]}}